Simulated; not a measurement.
{"material": "amorphous SiO₂/largely crystalline HfO₂ with an oxide layer of 50% B and 50% Mo", "family": "dipole layers between amorphous silica and largely crystalline hafnia", "design": {"dopant": "Mo", "codopant": "B", "share": 50}, "added_cations_1e14_per_cm2": {"B": 3.63, "Mo": 3.63}, "method": "Learned potentials made this structure. NEP89 quenched the two films, and PET-MAD relaxed them, and then, with every mass set to 25 u, melted the middle of the stack at 5000 K, held it at 3200 K for 4.5 ps, cooled it to 1400 K in 9 ps and then to 100 K, and relaxed it. r²SCAN at 500 eV (PAW, Γ point, dipole correction) then relaxed it for up to 12 steps, towards 0.12 eV/Å. Atoms tagged 0 stayed where the potentials put them, and those tagged 2 moved as one body. The undoped stacks' and crystalline oxides' values were calculated beforehand in the DFT code, with the same PAW files. A threshold shift is the vacuum step of a blank, which is the same stack with a layer of HfO₂, less this stack's.", "check_against_measurements": "This method missed its check: for six elements, differences between mean shifts were 0.32 V off, where 0.25 was allowed and predicting no change gives 0.44. That supports a large change's direction, and not its size. The other quantities are unchecked. No measured shift was compared for B. No measured shift was compared for Mo.", "limits": "There is no silicon channel, gate metal or fixed charge, and the layer was put at the interface by hand. The potentials have no explicit long-range electrostatics. PET-MAD's energies favour large dipoles more than r²SCAN's do, so it probably exaggerates differences between layers. The slab's free faces can set its gap. The melt's height is fixed by an assumed volume for each oxide, which the added thickness mostly repeats.", "note": "This is one small glass. Its step scatters from glass to glass by 0.6 to 1.2 V, depending on the layer, so only the mean of many is a prediction. A state's shares are as the DFT code divides it among the atoms, and another division would give other shares.", "zero_of_the_shifts": "The blank only adds HfO₂ to HfO₂, which should shift nothing, yet its vacuum step lies 0.26 ± 0.05 V from that of the stack with no layer, for an unknown cause. So the zero of these shifts is unsure by about that much, and those from the blank were mostly more negative than the measured ones. This layer's mean shift is negative from the blank and positive from the stack with no layer, so the calculation doesn't show which way it moves a threshold.", "threshold_shift_of_all_cells_V": {"mean": -0.224, "standard_error": 0.072, "cells": 122, "mean_from_the_stack_with_no_layer": 0.048}, "r2SCAN": {"vacuum_step_hafnia_less_silica_eV": -1.006, "slab_gap_eV": 2.748, "highest_filled_state_shares": {"O": 0.95, "Si": 0.0, "Hf": 0.04, "Mo": 0.0, "B": 0.0}, "lowest_empty_state_shares": {"O": 0.38, "Si": 0.01, "Hf": 0.03, "Mo": 0.58, "B": 0.0}, "threshold_shift_V": -0.674, "largest_force_left_eV_per_angstrom": 0.201, "dopants": {"B": {"effective_coordination_number": 2.42, "oxygen_bond_angstrom": 1.314, "share_of_its_oxygens_on_Si": 0.2, "share_of_its_oxygens_on_Hf": 0.4}, "Mo": {"effective_coordination_number": 3.71, "oxygen_bond_angstrom": 1.773, "share_of_its_oxygens_on_Si": 0.25, "share_of_its_oxygens_on_Hf": 0.31}}, "Si_O_Si_bridges": 45, "oxygens_on_one_Si": 6, "O_O_bonds": 0}, "structure_from_the_learned_potentials": {"cell_angstrom": [10.5, 10.5, 30.0], "elements": "O O Si O O Si O Si Si O O O Si O O O O O O O O O O Si O O O O O Si Si O Si Si O O O O Si O O O O Si Si O Si Si Si O O Si Si O Si O O O Si O O O Si O Si O O Si O O O Si O O Hf O O O Hf O Hf O O O O O O Hf O O Hf O O O O O Hf O Hf O Hf O Hf O Hf Hf O Hf Hf Hf O Hf O O Hf O O Hf O Hf O Hf O O O O O O O O Hf Hf O Hf O O O O Hf O Hf O O O O Mo O O B B O O O Mo O O B B O O O O O O Mo O O O O Mo", "tags": "10111001000001111011110001100110010111100010001010000010110100100001101012122121121112211211112112221122221222212121212211221221111211122221121211111111111111111111111111", "positions_angstrom": [[6.535, 8.275, 13.501], [4.267, 9.809, 8.885], [1.926, 1.294, 11.735], [5.373, 1.309, 13.911], [0.461, 1.918, 11.381], [1.011, 0.326, 6.838], [6.202, 9.382, 6.965], [7.98, 8.977, 13.308], [4.406, 6.244, 7.307], [1.91, 1.123, 5.736], [3.037, 5.492, 7.697], [6.726, 3.792, 5.277], [10.164, 8.204, 6.725], [1.229, 6.562, 9.884], [7.647, 2.804, 14.279], [1.795, 10.358, 12.526], [8.886, 3.5, 11.546], [7.624, 4.59, 7.695], [2.367, 8.958, 10.442], [9.026, 8.355, 14.391], [8.935, 0.53, 17.321], [2.723, 1.006, 10.342], [8.337, 10.475, 7.955], [10.288, 6.881, 9.267], [7.386, 8.302, 9.004], [2.017, 4.014, 9.462], [8.179, 8.864, 11.68], [5.408, 3.419, 7.559], [9.9, 5.67, 8.261], [2.544, 8.982, 12.061], [4.935, 8.285, 13.572], [10.489, 1.35, 7.543], [3.357, 1.663, 6.263], [1.813, 5.21, 10.525], [8.288, 2.269, 6.624], [2.654, 2.424, 12.661], [3.147, 5.638, 11.344], [6.842, 10.051, 16.726], [7.814, 7.805, 10.5], [9.252, 4.658, 5.773], [2.946, 2.609, 7.544], [0.332, 9.541, 6.112], [4.137, 9.139, 12.454], [2.288, 4.052, 7.873], [7.985, 3.82, 6.305], [8.599, 2.178, 9.259], [7.818, 2.805, 10.54], [4.647, 9.438, 7.344], [2.781, 10.159, 9.424], [0.233, 6.815, 6.09], [1.908, 10.267, 8.062], [6.268, 4.406, 8.548], [8.918, 1.454, 7.862], [4.84, 5.424, 5.941], [1.997, 3.392, 13.811], [10.433, 8.205, 8.339], [2.061, 7.577, 12.746], [6.672, 3.832, 9.982], [7.622, 9.087, 7.619], [9.161, 6.935, 10.392], [4.16, 0.255, 6.491], [5.475, 5.844, 8.515], [10.415, 3.322, 12.019], [4.175, 7.852, 7.097], [10.364, 5.351, 6.729], [8.543, 8.26, 6.566], [1.026, 4.237, 6.872], [2.999, 6.208, 12.875], [4.403, 6.762, 13.473], [4.233, 2.712, 5.347], [7.98, 0.055, 13.644], [5.255, 3.833, 5.962], [6.621, 6.812, 11.045], [6.628, 0.754, 24.662], [6.892, 2.524, 20.551], [6.631, 4.253, 24.672], [1.377, 0.752, 24.663], [4.674, 8.985, 15.038], [2.672, 9.494, 24.294], [8.264, 2.593, 19.069], [6.876, 6.02, 20.568], [9.398, 2.502, 22.903], [0.266, 2.553, 19.109], [8.553, 6.139, 15.07], [2.517, 2.834, 15.249], [9.069, 7.754, 24.715], [6.676, 6.0, 22.711], [4.254, 4.328, 19.374], [5.537, 4.279, 21.051], [6.673, 9.504, 22.705], [1.586, 6.012, 20.594], [0.281, 0.78, 21.032], [2.708, 7.75, 20.958], [5.53, 7.789, 21.046], [6.677, 2.51, 22.709], [9.224, 7.532, 16.769], [9.518, 4.225, 19.35], [1.425, 5.998, 22.711], [2.675, 2.498, 24.297], [6.629, 7.755, 24.664], [6.891, 9.468, 20.518], [5.509, 9.49, 18.98], [7.924, 9.5, 24.289], [4.145, 9.496, 22.903], [0.011, 0.752, 23.189], [7.925, 2.5, 24.293], [5.537, 0.663, 21.019], [7.925, 6.0, 24.296], [2.673, 5.995, 24.298], [0.01, 7.75, 23.19], [3.818, 7.748, 24.721], [4.239, 0.687, 19.417], [3.823, 4.246, 24.723], [5.384, 2.51, 19.2], [5.259, 7.748, 23.193], [0.222, 7.758, 20.984], [4.147, 5.998, 22.91], [9.531, 0.904, 19.212], [1.376, 7.747, 24.666], [0.014, 4.251, 23.193], [2.798, 4.17, 20.757], [1.563, 9.521, 20.601], [9.069, 0.748, 24.714], [9.396, 9.502, 22.898], [5.458, 6.008, 19.154], [3.817, 0.742, 24.716], [1.427, 2.508, 22.71], [8.065, 9.322, 18.672], [0.27, 4.247, 21.045], [2.818, 0.836, 20.857], [4.105, 7.729, 19.505], [5.264, 4.25, 23.197], [8.156, 6.013, 18.718], [1.618, 2.484, 20.628], [9.432, 4.336, 17.177], [4.15, 2.5, 22.91], [1.423, 9.499, 22.707], [9.073, 4.249, 24.717], [5.259, 0.748, 23.191], [8.077, 7.744, 20.612], [9.546, 7.773, 19.167], [1.38, 4.25, 24.671], [2.885, 2.39, 18.83], [9.397, 6.001, 22.907], [8.045, 4.362, 20.771], [6.948, 1.586, 13.362], [2.456, 4.933, 13.692], [4.141, 7.989, 17.449], [3.246, 5.193, 16.604], [9.002, 7.42, 15.409], [2.833, 6.175, 16.011], [2.985, 6.034, 19.118], [6.742, 4.661, 16.697], [8.183, 5.516, 16.811], [6.312, 4.797, 12.546], [0.172, 6.022, 19.119], [6.465, 5.771, 11.83], [7.979, 10.131, 17.507], [0.369, 3.274, 13.6], [8.036, 0.664, 20.61], [6.523, 7.374, 16.509], [0.675, 4.649, 11.511], [3.004, 9.519, 19.186], [1.36, 1.162, 16.981], [2.772, 2.057, 16.939], [7.017, 1.741, 11.467], [0.134, 9.52, 19.119], [4.056, 0.866, 17.071], [3.663, 4.116, 17.238], [5.508, 8.722, 16.648]]}, "structure_after_r2SCAN": {"cell_angstrom": [10.5, 10.5, 30.0], "elements": "O O Si O O Si O Si Si O O O Si O O O O O O O O O O Si O O O O O Si Si O Si Si O O O O Si O O O O Si Si O Si Si Si O O Si Si O Si O O O Si O O O Si O Si O O Si O O O Si O O Hf O O O Hf O Hf O O O O O O Hf O O Hf O O O O O Hf O Hf O Hf O Hf O Hf Hf O Hf Hf Hf O Hf O O Hf O O Hf O Hf O Hf O O O O O O O O Hf Hf O Hf O O O O Hf O Hf O O O O Mo O O B B O O O Mo O O B B O O O O O O Mo O O O O Mo", "tags": "10111001000001111011110001100110010111100010001010000010110100100001101012122121121112211211112112221122221222212121212211221221111211122221121211111111111111111111111111", "positions_angstrom": [[6.139, 8.488, 13.631], [4.267, 9.809, 8.885], [1.798, 1.264, 11.687], [5.104, 1.212, 13.708], [0.345, 1.896, 11.296], [1.011, 0.326, 6.838], [6.202, 9.382, 6.965], [7.655, 8.985, 13.399], [4.406, 6.244, 7.307], [1.91, 1.123, 5.736], [3.037, 5.492, 7.697], [6.726, 3.792, 5.277], [10.164, 8.204, 6.725], [1.224, 6.528, 9.865], [7.246, 2.843, 14.181], [1.585, 10.317, 12.438], [8.741, 3.444, 11.569], [7.624, 4.59, 7.695], [2.244, 8.926, 10.357], [8.539, 8.289, 14.573], [7.782, 0.617, 17.307], [2.68, 0.974, 10.348], [8.337, 10.475, 7.955], [10.288, 6.881, 9.267], [7.386, 8.302, 9.004], [2.006, 3.982, 9.454], [7.947, 8.76, 11.795], [5.408, 3.419, 7.559], [9.9, 5.67, 8.261], [2.326, 8.933, 11.98], [4.559, 8.341, 13.635], [10.489, 1.35, 7.543], [3.357, 1.663, 6.263], [1.742, 5.157, 10.518], [8.288, 2.269, 6.624], [2.496, 2.415, 12.611], [3.038, 5.552, 11.402], [5.623, 10.223, 16.781], [7.766, 7.777, 10.514], [9.252, 4.658, 5.773], [2.946, 2.609, 7.544], [0.332, 9.541, 6.112], [3.904, 9.095, 12.368], [2.288, 4.052, 7.873], [7.985, 3.82, 6.305], [8.599, 2.178, 9.259], [7.734, 2.742, 10.515], [4.647, 9.438, 7.344], [2.767, 10.141, 9.418], [0.233, 6.815, 6.09], [1.908, 10.267, 8.062], [6.268, 4.406, 8.548], [8.918, 1.454, 7.862], [4.84, 5.424, 5.941], [1.821, 3.366, 13.763], [10.433, 8.205, 8.339], [1.842, 7.522, 12.656], [6.634, 3.817, 9.975], [7.622, 9.087, 7.619], [9.178, 7.016, 10.408], [4.16, 0.255, 6.491], [5.475, 5.844, 8.515], [10.288, 3.285, 11.955], [4.175, 7.852, 7.097], [10.364, 5.351, 6.729], [8.543, 8.26, 6.566], [1.026, 4.237, 6.872], [2.804, 6.178, 12.894], [4.139, 6.776, 13.581], [4.233, 2.712, 5.347], [7.79, 0.079, 13.641], [5.255, 3.833, 5.962], [6.615, 6.697, 10.954], [5.29, 0.808, 24.658], [5.571, 2.576, 20.556], [5.293, 4.308, 24.668], [0.039, 0.806, 24.659], [3.938, 8.983, 15.007], [1.334, 9.549, 24.29], [6.95, 2.613, 19.091], [5.551, 6.08, 20.567], [8.06, 2.556, 22.899], [-1.037, 2.592, 19.097], [7.375, 6.353, 15.219], [2.232, 2.718, 15.182], [7.731, 7.808, 24.711], [5.338, 6.055, 22.707], [2.923, 4.376, 19.394], [4.199, 4.333, 21.053], [5.335, 9.558, 22.701], [0.255, 6.063, 20.596], [-1.039, 0.837, 21.037], [1.404, 7.787, 20.945], [4.2, 7.85, 21.028], [5.339, 2.564, 22.705], [8.222, 7.626, 16.961], [8.192, 4.259, 19.342], [0.087, 6.052, 22.707], [1.337, 2.552, 24.292], [5.291, 7.809, 24.66], [5.591, 9.525, 20.523], [4.249, 9.496, 18.923], [6.586, 9.555, 24.285], [2.807, 9.551, 22.899], [-1.327, 0.806, 23.185], [6.587, 2.554, 24.289], [4.211, 0.702, 20.995], [6.587, 6.055, 24.292], [1.335, 6.05, 24.294], [-1.328, 7.805, 23.186], [2.48, 7.802, 24.717], [2.917, 0.734, 19.409], [2.485, 4.3, 24.719], [4.088, 2.583, 19.182], [3.921, 7.802, 23.189], [-1.088, 7.81, 20.984], [2.809, 6.052, 22.906], [8.223, 0.939, 19.267], [0.038, 7.802, 24.662], [-1.324, 4.305, 23.189], [1.469, 4.227, 20.762], [0.278, 9.564, 20.613], [7.731, 0.802, 24.71], [8.058, 9.556, 22.893], [4.134, 6.04, 19.148], [2.479, 0.797, 24.712], [0.089, 2.562, 22.705], [6.84, 9.508, 18.715], [-1.061, 4.286, 21.041], [1.493, 0.888, 20.852], [2.786, 7.763, 19.466], [3.926, 4.304, 23.193], [6.809, 6.032, 18.732], [0.3, 2.537, 20.618], [8.064, 4.386, 17.184], [2.812, 2.555, 22.905], [0.085, 9.553, 22.703], [7.735, 4.303, 24.712], [3.921, 0.802, 23.187], [6.751, 7.803, 20.563], [8.277, 7.843, 19.126], [0.042, 4.305, 24.667], [1.618, 2.422, 18.823], [8.059, 6.055, 22.903], [6.713, 4.412, 20.767], [6.698, 1.55, 13.27], [2.279, 4.916, 13.753], [2.886, 8.041, 17.37], [1.588, 5.27, 16.678], [8.118, 7.477, 15.607], [1.008, 6.145, 16.059], [1.652, 6.087, 19.107], [5.418, 4.749, 16.566], [6.838, 5.595, 16.845], [5.958, 4.817, 12.503], [-1.158, 6.055, 19.139], [6.297, 5.724, 11.768], [6.772, 10.284, 17.515], [0.2, 3.251, 13.533], [6.715, 0.725, 20.679], [5.452, 7.505, 16.847], [0.532, 4.611, 11.423], [1.731, 9.553, 19.203], [0.204, 1.598, 16.618], [1.746, 2.164, 16.895], [6.889, 1.66, 11.367], [-1.116, 9.575, 19.132], [2.808, 0.774, 17.185], [2.188, 4.244, 17.265], [4.362, 8.806, 16.79]]}, "run_times": ["melt and quench of 2 cells with the learned potential PET-MAD, 64 runs (170 atoms): 2,168 to 5,358 s each on 4 vCPUs (AMD EPYC, Intel Xeon).", "r²SCAN relaxation, 128 runs (170 atoms): 112 to 1,341 s each on 16 vCPUs (AMD EPYC, Intel Xeon).", "HSE06 single point, 4 runs (170 atoms): 652 to 922 s each on 16 vCPUs (AMD EPYC, Intel Xeon)."]}